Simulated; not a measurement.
{"formula": "BaSr2SiO", "space_group": "P4/mmm", "property": "relaxed structure and formation energy", "method": {"name": "r²SCAN+rVV10", "program": "dft"}, "notes": ["A learned potential took the relaxation's first steps, and DFT finished it. No distortion of lower symmetry was looked for, except any that an order of spins or orbitals brings, so the crystal may be unstable against one.", "The hull is built from a list of measured and predicted phases of these elements, in the same method. Most of those were relaxed by a learned potential and then loosely by DFT, which in a few left the potential's cell as it was.", "Our list of phases has no other structure of this formula, so none was compared."], "caution": "Some of these results are doubtful; see the notes after them.", "values": {"formation_energy_eV_per_atom": -1.452, "energy_above_hull_meV_per_atom": 62, "cohesive_energy_eV_per_atom": 4.21, "band_gap_eV": 0.0, "states_at_fermi_level_per_eV_per_atom": 0.014, "unenhanced_sommerfeld_coefficient_mJ_per_K2_per_mol_of_atoms": 0.03, "density_g_per_cm3": 4.38, "volume_Å3_per_atom": 27.05, "magnetic_order": "none", "dimensions_of_bonding": 3, "is_polar": false, "nearest_neighbours_Å": {"Sr–O": 2.54, "Ba–O": 2.62, "Ba–Si": 3.59}, "neighbours": {"Ba": "2 O at 2.62 Å (180° apart) and 4 Si at 3.59 Å", "Sr": "2 O at 2.54 Å (180° apart), 4 Sr at 3.59 Å, 4 Ba at 3.65 Å and 4 Si at 3.65 Å", "Si": "4 Ba at 3.59 Å and 8 Sr at 3.65 Å [cuboctahedron]", "O": "4 Sr at 2.54 Å and 2 Ba at 2.62 Å [OSr₄Ba₂ octahedron]"}, "lowest_mixture_of_other_formulas": [{"formula": "Sr3SiO", "space_group": "Pnma", "share_of_atoms": 0.5, "formation_energy_eV_per_atom": -1.528, "structure_is_from": "the Materials Project"}, {"formula": "Ba2Si", "space_group": "Pnma", "share_of_atoms": 0.3, "formation_energy_eV_per_atom": -0.471, "structure_is_from": "the Materials Project"}, {"formula": "SrO", "space_group": "Fm-3m", "share_of_atoms": 0.2, "formation_energy_eV_per_atom": -3.043, "structure_is_from": "the Materials Project"}], "energy_above_that_mixture_meV_per_atom": 62}, "structure": {"cell": {"a": 5.076, "c": 5.249}, "sites": [["Ba", "1a", 0, 0, 0], ["Sr", "2e", 0, 0.5, 0.5], ["Si", "1c", 0.5, 0.5, 0], ["O", "1b", 0, 0, 0.5]], "relaxed_in": "r²SCAN+rVV10", "before_relaxation": {"source": "a calculated one from the Alexandria database", "space_group": "P4/mmm", "cell": {"a": 5.12, "c": 5.348}, "sites": [["Ba", "1a", 0, 0, 0], ["Sr", "2e", 0, 0.5, 0.5], ["Si", "1c", 0.5, 0.5, 0], ["O", "1b", 0, 0, 0.5]]}}, "notes_on_the_results": {"notes": ["The states at the Fermi level are averaged over about 0.1 eV. The mesh of k-points doesn't resolve so few, so they and the Sommerfeld coefficient are only rough.", "The formation energy is relative to bcc Ba, fcc Sr (ferromagnetic in r²SCAN+rVV10, unlike the real metal; the moments lower that metal by about 8 meV per Sr atom), diamond Si and O₂ molecules.", "No moments survive from a start with parallel spins.", "It has no gap, as the valence and conduction bands overlap, by at least 0.18 eV.", "Its bands, in r²SCAN+rVV10, touch or overlap only slightly, and that functional can close a real gap."], "on_the_method": {"known_error": "On compounds with a large volume per atom in our tests, it missed measured formation enthalpies by 0.06 eV per atom and volumes by 1.7% on average. Its competing phases and elements may have used any of our builds. Put on one zero, their energies agreed within 0.13 meV per atom in nine of ten, but about one magnetic run in fifty ended in another state."}}, "run_times": {"relaxation_and_ground_state": ["The learned potential PET-MAD, first guess at the structure, which DFT may not use (5 atoms): 12 s on 4 vCPUs (AMD EPYC).", "r²SCAN+rVV10 single point, 4 runs (5 atoms): from 7 s (288 k-points) to 11 s (5×5×5 k-mesh, spin-polarised, light settings) on 4 vCPUs (AMD EPYC), summing to 34 s.", "r²SCAN+rVV10 relaxation (5 atoms, 128 k-points, 5 steps): 9 s on 4 vCPUs (AMD EPYC).", "r²SCAN+rVV10 single point with band energies, 4 runs (5 atoms, 144 k-points): from 8 s (bands at 17 k-points) to 9 s (bands at 12 k-points) on 4 vCPUs, summing to 35 s.", "r²SCAN+rVV10 single point with band energies (5 atoms, 144 k-points, bands at 486 k-points): 8 s on 16 vCPUs (AMD EPYC).", "Together these used 8.1 vCPU-minutes."]}}